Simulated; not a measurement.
{"formula": "TlInF2", "space_group": "P4mm", "property": "relaxed structure and formation energy", "method": {"name": "r²SCAN+rVV10", "program": "our DFT code", "known_error": "On layered crystals in our tests, it missed measured formation enthalpies by 0.08 eV per atom and volumes by 1.9% on average; but in 131 F-rich crystals, r²SCAN+rVV10, mostly without a U, made every volume smaller than the measured one, by 6% on average. Its competing phases and elements may have used any of our builds. Put on one zero, their energies agreed within 0.13 meV per atom in nine of ten, but about one magnetic run in fifty ended in another state."}, "notes": ["A learned potential took the relaxation's first steps, and DFT finished it. No distortion of lower symmetry was looked for, except any that an order of spins or orbitals brings, so the crystal may be unstable against one.", "The values with spin–orbit coupling rest on a further run, with no atom moved. All the others leave it out. In our tests on six compounds, our DFT code and VASP differed by 0.01 eV per atom on average in the coupling's effect on the formation energy.", "The hull is built from a list of measured and predicted phases of these elements, in the same method. Most of those were relaxed by a learned potential and then loosely by DFT, which in a few left the potential's cell as it was.", "Without spin–orbit coupling, which lowers free atoms of Tl, Pb, Bi and Po, the cohesive energy is too high.", "The formation energy is relative to hcp Tl, fcc In and F₂ molecules.", "Our list of phases has no other structure of this formula, so none was compared.", "Without spin–orbit coupling, the gap in r²SCAN+rVV10 of a halide of Tl or Pb is typically about 10% too narrow.", "With spin–orbit coupling a gap in r²SCAN+rVV10 is usually too narrow, so it needn't be nearer the real one than the gap without."], "caution": "Some of these results are doubtful; see the notes after them.", "structure": {"cell": {"a": 3.962, "c": 5.141}, "sites": [["Tl", "1a", 0, 0, 0], ["In", "1b", 0.5, 0.5, 0.4302], ["F", "2c", 0.5, 0, 0.6601]], "relaxed_in": "r²SCAN+rVV10", "before_relaxation": {"source": "a calculated one from the Alexandria database", "space_group": "P4mm", "cell": {"a": 4.161, "c": 5.229}, "sites": [["Tl", "1a", 0, 0, 0], ["In", "1b", 0.5, 0.5, 0.454], ["F", "2c", 0.5, 0, 0.6853]]}}, "values": {"formation_energy_eV_per_atom": -1.898, "energy_above_hull_meV_per_atom": 44, "cohesive_energy_eV_per_atom": 3.59, "band_gap_eV": 0.6, "gap_is_direct": false, "least_direct_gap_eV": 1.31, "density_g_per_cm3": 7.35, "volume_Å3_per_atom": 20.18, "magnetic_order": "none", "formation_energy_with_spin_orbit_eV_per_atom": -1.856, "band_gap_with_spin_orbit_eV": 0.25, "least_direct_gap_with_spin_orbit_eV": 0.96, "dimensions_of_bonding": 2, "is_polar": true, "nearest_neighbours_Å": {"In–F": 2.31, "Tl–F": 2.64}, "neighbours": {"Tl": "4 F at 2.64 Å [TlF₄, all to one side, with angles of 64 and 97°]", "In": "4 F at 2.31 Å [InF₄, all to one side, with angles of 75 and 118°]", "F": "2 In at 2.31 Å (118° apart) and 2 Tl at 2.64 Å"}, "shortest_distances_of_other_pairs_Å": {"Tl–In": 3.57, "Tl–Tl": 3.96, "In–In": 3.96}, "lowest_mixture_of_other_formulas": [{"formula": "TlInF3", "space_group": "I4/mmm", "share_of_atoms": 0.833, "formation_energy_eV_per_atom": -2.329, "structure_is_by_analogy": true}, {"formula": "TlIn4", "space_group": "C2/m", "share_of_atoms": 0.104, "formation_energy_eV_per_atom": -0.008, "structure_is_by_analogy": true}, {"formula": "Tl", "share_of_atoms": 0.062}], "energy_above_that_mixture_meV_per_atom": 44}, "notes_on_the_results": {"notes": ["With a gap as narrow as this crystal's, r²SCAN+rVV10 can put the wrong valley lowest, as it does in Ge.", "Through its 4 F, Tl shares edges with 4 In, and corners with 4 Tl (Tl–F–Tl 97°). Through its 4 F, In shares edges with 4 Tl, and corners with 4 In (In–F–In 118°).", "The strongest bonds, judged by their lengths, form layers, and the shortest contact between those is Tl–In at 3.57 Å.", "No moments survive from a start with parallel spins.", "The band gap is indirect, from Γ to M. The least direct gap lies at M."]}, "run_times": {"relaxation_and_ground_state": ["The learned potential PET-MAD, first guess at the structure, which DFT may not use (4 atoms): 14 s on 4 vCPUs (Intel Xeon).", "Our DFT code, r²SCAN+rVV10 single point, 2 runs (4 atoms): 6 s (150 k-points) and 8 s (96 k-points, spin-polarised) on 4 vCPUs (Intel Xeon).", "Our DFT code, r²SCAN+rVV10 relaxation, 2 runs (4 atoms): 16 s (200 k-points, 8 steps) and 21 s (490 k-points, 6 steps) on 4 vCPUs (Intel Xeon).", "Our DFT code, r²SCAN+rVV10 single point with band energies, 2 runs (4 atoms, 256 k-points): 7 s (bands at 6 k-points) and 16 s (bands at 158 k-points) on 4 vCPUs (Intel Xeon).", "Our DFT code, r²SCAN+rVV10+SOC single point with band energies (4 atoms, 150 k-points, bands at 12 k-points): 16 s on 4 vCPUs (Intel Xeon).", "Our DFT code, r²SCAN+rVV10+SOC single point with band energies (4 atoms, 150 k-points, with a search for the band edges over many further k-points): 6 s on 16 vCPUs (Intel Xeon).", "Together these used 8.5 vCPU-minutes."]}}